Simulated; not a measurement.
{"material": "perovskite CaTiO₃ with 1 Al for Ti and 1 F for O in 8 formula units, in the lowest arrangement found, stress-free", "wanted": "its permittivity, soft modes and gap, as a capacitor's dielectric", "series": ["perovskite ATiO₃ with 1 Al for Ti and 1 F for O in 8 formula units, in the lowest arrangement found, stress-free: A changes", "perovskite CaTiO₃ with 1 Al for Ti in 8 formula units, made neutral, in the lowest arrangement found, stress-free: what makes it neutral changes", "perovskite CaTiO₃ with 1 M for Ti and 1 F for O in 8 formula units, in the lowest arrangement found, stress-free: M changes"], "method": "Plane-wave PAW DFT in VASP 6.6.1 (a patched build, r10), at 0 K and without spin, in a neutral periodic cell, Ca₈Ti₇AlO₂₃F. It has a cutoff of 600 eV, mostly the GW potentials, a correction for Pulay stress, and 8 k-points, moved a quarter of a step off Γ. The learned potential PET-MAD relaxed all 3 distinct arrangements of the added and missing atoms. It then searched for distortions from 40 shaken starts, and PBEsol relaxed its lowest 3 minima and went on from the lowest. Each functional relaxed the atoms and the lattice itself, and went on downhill wherever a vibration at Γ was unstable, alone or with a strain, whose stiffness was taken from the learned potential. So only distortions with this cell's period were tried. Force constants are by central differences: along all 117 directions in PBEsol, and along the soft and polar ones (18 in r²SCAN+rVV10 and 20 in the LDA) in the others, with PBEsol's between the rest. Optical permittivities and Born charges are by perturbation theory, which VASP doesn't have for meta-GGAs. So each permittivity that is labelled r²SCAN+rVV10 has that functional's structure and forces, but PBEsol's optical part and Born charges on that structure. For fields of 1 MV/cm, the atoms are relaxed at fixed strain under the field's forces on their zero-field Born charges, with the symmetry that the field leaves. Gaps are on a finer mesh through Γ. A hybrid's is for the r²SCAN+rVV10 structure, as PBEsol's gap there plus the hybrid's change from it on a coarse mesh. The dielectric-dependent hybrid is PBE0 with its share of exact exchange set to 1 over PBEsol's mean optical permittivity there.", "definitions": "Permittivities are relative and at fixed strain, for one domain with classical ions at 0 K, and have no part from moving walls, hopping defects or carriers. a, b and c are the conventional axes of the ideal perovskite structure, as this cell deforms them. Where it shears them, values along a, b and c are along the three perpendicular directions that lie nearest to them. A mean is a third of the trace. A numerical range is for every force constant being 0.1 eV/Å² stiffer or softer, and a permittivity is given as over a value where a direction that carries a dipole is too flat to resolve. The permittivity between two fields is the change in electric displacement over the change in field, each applied to the relaxed cell. An axis's soft mode is the lowest transverse vibration that gives at least a tenth of the ions' permittivity along it, or else the one that gives most. Where several give about a tenth, a slight change in the forces can change which that is. A negative frequency is an imaginary one. A polar distortion is one that allows a polarisation which the ions on their ideal sites wouldn't, and may be only a dopant's off-centring. Shifts are from the nearest ideal sites, less the anions' mean shift. Their polarisation has no part from the electrons, and includes that of the atoms that move around a dopant or vacancy, which isn't ferroelectricity. Space groups hold within 0.012 Å, and coordinations are Hoppe's effective ones. A cell's framework is the bonds of the cations on Ti's sites, up to 1.3 times each one's mean length. The cell counts as its phase while it keeps most of the ideal framework's bonds, gains few others, and keeps roughly its shape, so it may be tilted, distorted, or rebuilt around a dopant.", "known_errors": ["Against measurements, where the first method is judged by marks that were set beforehand. In these checks alone, a cell with any polar distortion counts as having a 1/ε of 0, since none of the measured crystals is ferroelectric.", "1/ε of titanates and KTaO₃ at room temperature, in r²SCAN+rVV10, PBEsol and the LDA: 5 values are off by a mean 46%, 61% and 32%, or with signs −43%, −61% and −12% (mark 20%). That misses. Scored again afterwards, with each polar cell's own permittivity: 5 values are off by a mean 36%, 42% and 32%, or with signs −33%, −41% and −12%.", "1/ε of rutile, titanates and BaZrO₃ under 50 K, in r²SCAN+rVV10, PBEsol and the LDA: 6 values are off by a mean 32%, 49% and 31%, or with signs −27%, −49% and −2.7% (mark 20%). That misses.", "1/ε between undoped oxides or their axes, in r²SCAN+rVV10, PBEsol and the LDA: 20 changes are off by 23%, 24% and 26% of their mean size (mark 50%); the sign is right in 20, 20 and 20 of 20 (mark 80%). That passes. Scored again afterwards, with each polar cell's own permittivity: 20 changes are off by 24%, 26% and 26% of their mean size; the sign is right in 20, 19 and 20 of 20.", "1/ε with doping or alloying, in rutile, perovskites and MgO, where Al in rutile has only a sign, in r²SCAN+rVV10, PBEsol and the LDA: 7 changes are off by 132%, 122% and 136% of their mean size (mark 50%); the sign is right in 8, 5 and 7 of 10 (mark 80%). That misses. Scored again afterwards, with each polar cell's own permittivity: 7 changes are off by 62%, 72% and 63% of their mean size; the sign is right in 8, 6 and 7 of 10.", "Whether a crystal, alloy or strained film is ferroelectric when cold, in r²SCAN+rVV10, PBEsol and the LDA: it's right in 17, 15 and 17 of 19 (mark 80%). That passes.", "SrTiO₃'s permittivity between ±1 MV/cm at room temperature, from a fit that is probably extrapolated, and which of two directions in rutile a field lowers more, in r²SCAN+rVV10, PBEsol and the LDA: 1 value is off by 39%, 54% and 17%, or with signs 39%, 54% and 17% (mark 30%); the sign is right in 1, 1 and 1 of 1 (mark 100%). That misses.", "Undoped oxides' soft modes at room temperature, in r²SCAN+rVV10, PBEsol and the LDA: 11 values are off by a mean 17%, 27% and 15%, or with signs −14%, −27% and −9% (mark 15%). That misses.", "Undoped oxides' lattice constants at room temperature, in r²SCAN+rVV10, PBEsol and the LDA: 12 values are off by a mean 0.2%, 0.3% and 1.2%, or with signs −0.2%, −0.3% and −1.2% (mark 0.5%). That passes.", "Undoped oxides' optical permittivity, which for the first method is PBEsol's on its structure, in r²SCAN+rVV10, PBEsol and the LDA: 7 values are off by a mean 15%, 16% and 15%, or with signs 15%, 16% and 15% (mark 10%). That misses.", "Undoped oxides' gaps, mostly optical ones, in HSE06, the dielectric-dependent hybrid, r²SCAN+rVV10, PBEsol and the LDA: 18 values are off by a mean 8%, 6%, 29%, 42% and 40%, or with signs −2.6%, 3.0%, −29%, −42% and −40% (mark 10%); 11 changes are off by 38%, 20%, 38%, 48% and 43% of their mean size (mark 50%); the sign is right in 10, 11, 10, 9 and 10 of 11 (mark 80%). That passes.", "Undoped CaTiO₃'s permittivity in r²SCAN+rVV10 is about 290 to 590 along its axes, against a measured 170 at room temperature (quoted by Železný and others).", "A ferroelectric cell's permittivity is that of one frozen domain. So a dopant or strain that makes it more polar can lower it here, and yet raise it at room temperature, by bringing the Curie point nearer. No such permittivity has a check against measurements.", "A finer k-mesh moved a soft mode's force constant by up to 0.1 eV/Å² in rutile, anatase and SrTiO₃, which is about 3% of a permittivity of 100, and 30% of one of 1,000. Equivalent axes can differ by as much. Four cases were repeated whole on finer meshes, which moved their gaps by under 1%.", "In the first 63 repeats in Quantum ESPRESSO, with other potentials, PBEsol's 1/ε differed by a median 3%. Soft crystals differed more: KTaO₃'s permittivity was about 330 here and 2,500 there, and BaO's 109 and 75.", "A doped cell is one arrangement, and not an average over them. So the arrangement, and the cell's shape, can decide the sign of a change, and of a trend with the share.", "The learned potential slightly favours polar forms. Of the first 135 cells that were searched again from another seed, two ended lower, by 1 and 4 meV per formula unit. "], "doubts": ["Some of these results are doubtful; see the notes after them."], "static_permittivity_along_a_b_c": {"r²SCAN+rVV10": [165, 193, 107], "PBEsol": [162, 184, 120], "LDA": [105, 136, 79.8]}, "mean_static_permittivity": {"r²SCAN+rVV10": 155, "PBEsol": 156, "LDA": 107}, "optical_permittivity_along_a_b_c": {"PBEsol on the r²SCAN+rVV10 structure": [5.81, 5.68, 5.77], "PBEsol": [5.79, 5.64, 5.75], "LDA": [5.83, 5.71, 5.78]}, "along b (the most polarisable axis in PBEsol)": {"static_permittivity's_numerical_range": {"r²SCAN+rVV10": [176, 215], "PBEsol": [168, 204], "LDA": [127, 145]}, "permittivity_between_fields_of_±1_MV_per_cm": {"r²SCAN+rVV10": 139, "PBEsol": 157, "LDA": 109}, "polarisation_gained_in_each_field_uC_per_cm2": {"r²SCAN+rVV10": [9.16, 15.24], "PBEsol": [8.27, 19.35], "LDA": [8.6, 10.51]}, "energy_stored_in_each_field_J_per_cm3": {"r²SCAN+rVV10": [3.84, 5.99], "PBEsol": [3.43, 6.55], "LDA": [3.81, 4.75]}}, "soft_mode_along_a_b_c_per_cm": {"r²SCAN+rVV10": [81, 87, 98], "PBEsol": [80, 80, 93], "LDA": [110, 89, 104]}, "its_share_of_the_ions'_permittivity": {"r²SCAN+rVV10": [0.44, 0.56, 0.22], "PBEsol": [0.29, 0.13, 0.2], "LDA": [0.11, 0.12, 0.1]}, "the_cell's_lowest_and_highest_optical_vibration_per_cm": {"PBEsol": [80, 805]}, "gap_eV": {"r²SCAN+rVV10": 2.68, "PBEsol": 2.35, "LDA": 2.36, "HSE06": 3.85, "dielectric-dependent hybrid": 3.9}, "dielectric-dependent_hybrid's_share_of_exact_exchange": 0.174, "space_group": {"r²SCAN+rVV10": "P1, with a polar distortion", "PBEsol": "P1, with a polar distortion", "LDA": "P1, with a polar distortion"}, "a_b_c_A": {"r²SCAN+rVV10": [3.795, 3.817, 3.785], "PBEsol": [3.792, 3.818, 3.779], "LDA": [3.757, 3.777, 3.741]}, "angles_deg": {"r²SCAN+rVV10": [89.9, 89.9, 90.9], "PBEsol": [89.8, 89.9, 91.1], "LDA": [89.8, 89.9, 91.2]}, "volume_per_formula_unit_A3": {"r²SCAN+rVV10": 54.82, "PBEsol": 54.7, "LDA": 53.07}, "mean_polar_shift_of_Ti_along_a_b_c_A": {"r²SCAN+rVV10": [0.001, 0.047, 0.005], "PBEsol": [0.008, 0.057, 0.006], "LDA": [0.0, 0.036, 0.005]}, "polarisation_of_the_ions'_shifts_by_formal_charges_uC_per_cm2": {"r²SCAN+rVV10": 5.4, "PBEsol": 7.0, "LDA": 4.0}, "mean_angle_at_the_anions_that_join_octahedra_deg": {"r²SCAN+rVV10": 154.7, "PBEsol": 154.1, "LDA": 153.4}, "what_explains_them_in_r²SCAN+rVV10": {"by_element": {"Ca": {"mean_bond_A": 2.463, "shortest_bond_A": 2.306, "coordination": 7.8, "largest_shift_A": 0.28, "mean_PBEsol_born_charge_along_a_b_c_e": [2.44, 2.5, 2.41]}, "Ti": {"mean_bond_A": 1.947, "shortest_bond_A": 1.808, "coordination": 5.9, "largest_shift_A": 0.19, "mean_PBEsol_born_charge_along_a_b_c_e": [6.65, 6.44, 6.66]}, "Al": {"mean_bond_A": 1.905, "shortest_bond_A": 1.869, "coordination": 6.0, "largest_shift_A": 0.06, "mean_PBEsol_born_charge_along_a_b_c_e": [4.07, 3.31, 4.05]}, "O": {"largest_shift_A": 0.46, "mean_PBEsol_born_charge_along_a_b_c_e": [-2.99, -2.89, -2.98]}, "F": {"largest_shift_A": 0.44, "mean_PBEsol_born_charge_along_a_b_c_e": [-1.39, -2.05, -1.39]}}, "framework's_bonds": {"ideal": 48, "lost": 0, "new": 0}, "valence_edge": {"over_the_mean_potential_at_the_oxygen_cores_eV": 122.04, "elements'_shares": {"O": 0.94}}, "conduction_edge": {"over_the_mean_potential_at_the_oxygen_cores_eV": 124.73, "elements'_shares": {"Ti": 0.94}}}, "changes": {"from": "perovskite CaTiO₃, stress-free", "1000 over the mean static permittivity": {"r²SCAN+rVV10": 4.4, "PBEsol": 6.2, "LDA": 4.2, "methods_agree_on_the_sign": "yes", "note": "In PBEsol this change is only an estimate, since a direction in the cell that it's compared with is too flat to resolve. With a force constant of 0.02 eV/Å² there, 1000 over that cell's permittivity is 0.2, but it could be from 0 to 0.9."}, "the permittivity between fields of ±1 MV/cm along the most polarisable axis": {"r²SCAN+rVV10": -52.0, "PBEsol": -51.0, "LDA": -40.0, "methods_agree_on_the_sign": "yes"}, "the gap, in eV": {"r²SCAN+rVV10": -0.16, "PBEsol": -0.08, "LDA": -0.06, "HSE06": -0.12, "dielectric-dependent hybrid": 0.04, "methods_agree_on_the_sign": "no"}}, "r²SCAN+rVV10_structure": {"cell_A": [[7.59, -0.061, 0.004], [-0.061, 7.635, 0.01], [0.004, 0.01, 7.569]], "fractional_positions": {"Ca": "0.9755 0.0120 0.9972; 0.0235 0.9777 0.5003; 0.9827 0.5310 0.0023; 0.0181 0.4839 0.4966; 0.4821 0.0230 0.0021; 0.5172 0.9719 0.4982; 0.4783 0.5234 0.9999; 0.5244 0.4877 0.5012", "Ti": "0.2507 0.2515 0.2508; 0.2461 0.2715 0.7565; 0.2513 0.7527 0.2489; 0.7519 0.2519 0.2498; 0.7520 0.2507 0.7487; 0.7495 0.7526 0.2493; 0.7494 0.7521 0.7501", "Al": "0.2485 0.7410 0.7506", "O": "0.2190 0.1975 0.9973; 0.9995 0.2065 0.2921; 0.2942 0.0000 0.2877; 0.2811 0.2915 0.5032; 0.0022 0.2052 0.7084; 0.2898 0.7782 0.9955; 0.9999 0.7912 0.2151; 0.2068 0.4972 0.2131; 0.2116 0.7247 0.5040; 0.0044 0.7899 0.7822; 0.2074 0.5021 0.7903; 0.8005 0.2797 0.9995; 0.4996 0.2918 0.2070; 0.7073 0.9988 0.2097; 0.6987 0.2193 0.5002; 0.4968 0.2858 0.7925; 0.7101 0.9994 0.7913; 0.7259 0.7024 0.0001; 0.5004 0.7062 0.2840; 0.7913 0.4994 0.2903; 0.7749 0.7972 0.4989; 0.4961 0.7121 0.7159; 0.7885 0.4982 0.7081", "F": "0.2926 0.9908 0.7109"}}, "notes_on_the_results": {"doubts": ["In PBEsol a field of 1 MV/cm seems to switch the cell to another polarisation or form, which may even lie slightly lower, so the permittivity between the fields includes that jump, and may not be reversible.", "In r²SCAN+rVV10, PBEsol and the LDA the cell is polar, so its permittivity may be a frozen ferroelectric's, and far from that at room temperature."]}, "run_times": ["a search with the learned potential PET-MAD (40 atoms): 140 s on 16 vCPUs (Intel Xeon).", "PBEsol relaxation in VASP, 4 runs (40 atoms): 187 to 379 s each on 32 vCPUs (AMD EPYC, Intel Xeon).", "PBEsol forces on displaced atoms in VASP, 13 runs (40 atoms): 1,077 to 2,340 s each on 32 vCPUs (AMD EPYC, Intel Xeon).", "r²SCAN+rVV10 relaxation in VASP (40 atoms): 1,176 s on 32 vCPUs (AMD EPYC).", "PBEsol permittivity and Born charges by perturbation theory in VASP, 2 runs (40 atoms): 1,219 to 1,936 s each on 32 vCPUs (AMD EPYC, Intel Xeon).", "r²SCAN+rVV10 forces on displaced atoms in VASP, 7 runs (40 atoms): 791 to 1,512 s each on 32 vCPUs (AMD EPYC, Intel Xeon).", "r²SCAN+rVV10 relaxation under constant forces in VASP, 4 runs (40 atoms): 787 to 1,967 s each on 32 vCPUs (AMD EPYC, Intel Xeon).", "r²SCAN+rVV10 levels on a fine mesh in VASP (40 atoms): 654 s on 32 vCPUs (AMD EPYC).", "PBEsol relaxation under constant forces in VASP, 2 runs (40 atoms): 482 to 552 s each on 32 vCPUs (AMD EPYC).", "PBEsol levels on a fine mesh in VASP, 2 runs (40 atoms): 446 to 541 s each on 32 vCPUs (AMD EPYC).", "LDA relaxation in VASP (40 atoms): 446 s on 32 vCPUs (AMD EPYC).", "LDA forces on displaced atoms in VASP, 4 runs (40 atoms): 282 to 1,551 s each on 32 vCPUs (AMD EPYC).", "LDA permittivity and Born charges by perturbation theory in VASP (40 atoms): 1,552 s on 32 vCPUs (AMD EPYC).", "LDA relaxation under constant forces in VASP, 2 runs (40 atoms): 284 to 344 s each on 32 vCPUs (Intel Xeon).", "LDA levels on a fine mesh in VASP (40 atoms): 505 s on 32 vCPUs (AMD EPYC).", "HSE06 single point in VASP (40 atoms): 1,062 s on 32 vCPUs (AMD EPYC).", "dielectric-dependent hybrid single point in VASP (40 atoms): 1,113 s on 32 vCPUs (AMD EPYC)."]}